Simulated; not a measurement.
{"fragment": "CH3N(C)CH2", "formula": "C3H5N", "face": "Ru(0001)", "about": "Part of a network of reactions for the thermal atomic layer deposition of Ru on itself. The slab was cut from the crystal at rev-vdW-DF2's lattice (a = 2.711, c = 4.276 Å), and is 6.4 Å thick, with its lowest 50% of atoms held. In rev-vdW-DF2's tests of this slab with Cl, CO and an adatom, a finer k-mesh than the energies' moved an energy of adsorption by up to 0.01 eV (0.5%), a wider cell (where the site was the same) by 0.01 eV (0.6%), and more held layers by 0.07 eV (3.3%), where the percentages are of those energies' mean size.", "method": "Plane-wave PAW DFT. rev-vdW-DF2 made the structures and vibrations, from starts that learned potentials proposed, and r²SCAN+rVV10, optB88-vdW and RPBE are single points on those structures. optB88-vdW is close kin to rev-vdW-DF2, so their agreement shows little, and RPBE has no dispersion, so it binds large fragments too weakly. A star marks what is adsorbed. Each fragment is alone in its cell on a clean face, where a film that grows is crowded and rough. Energies are electronic, with no zero-point energy unless they say so. The slab is Ru64, with its lowest 32 atoms held, in a cell of 1.02 nm² by 25 Å, with a dipole correction. Its k-mesh is 2×2 shifted for structures and 3×3 shifted for energies, which are extrapolated from a Gaussian smearing of 0.2 eV. Each energy had a search for lower electronic states. rev-vdW-DF2's also tested for a magnet, and the other methods have spin only where it found one. Free molecules and solids were relaxed in rev-vdW-DF2 too, in cells and meshes of their own, and each method has one cutoff for them and the slab. Atoms count as bonded within 1.22 times the sum of their covalent radii plus 0.1 Å, and hollows of different stacking aren't told apart. Wavenumbers are with the slab held still, so by the reduced mass the stretch of a bond to one of its atoms is too low, by up to about half where that atom is much the lighter.", "search": "The learned potential PET-MAD relaxed 112 starts, which were made by docking it at random sites. It then tried 64 changes to the lowest. Another learned potential relaxed 144 more starts. DFT relaxed 5 of the proposed structures.", "known_errors": ["Against 9 binding energies of H, O and small molecules on Ru, Rh and Ir, derived from measurements, the mean absolute error was 0.33 eV (29% of the mean size) in rev-vdW-DF2, 0.49 (43%) in r²SCAN+rVV10, 0.33 (29%) in optB88-vdW and 0.29 (25%) in RPBE. In rev-vdW-DF2, all of them were too strong. RPBE's error is mostly that of NH₃ and two alkanes, which it binds too weakly or not at all. In rev-vdW-DF2, 7 differences between them of over 0.2 eV (0.61 on average) were 25% off, and 100% had the right sign. So rev-vdW-DF2 missed our pass mark (0.2 eV and 25%, with differences under 50% off and 85% right in sign). Trends between faces are barely tested. No measured case had a halogen, a precursor or a large ligand, or was on Mo or a compound.", "A random 75 early fragments were searched again, about three times as hard and from another seed. In rev-vdW-DF2 that found a state over 0.1 eV lower (3% of a mean formation energy) in 6 of them, by at most 0.8 eV. The larger ones among them had had about 50 to 65 starts on PET-MAD, where later ones have 112."], "first_starts_that_became_something_else_on_PET-MAD": {"CH3NC* + CH2*": 1}, "formation_energy_eV": {"reaction": "3 CH4(g) + NH3(g) → CH3N(C)CH2* + 5 H2(g)", "rev-vdW-DF2": 2.46, "r²SCAN+rVV10": 2.76, "optB88-vdW": 2.53, "RPBE": 4.07, "range": "1.61 eV, 54% of their mean size (0.30 eV without RPBE)", "signs": "agree"}, "in_rev-vdW-DF2": {"bonded": "C to 3 Ru; N to 1 Ru; C to 1 Ru", "bonds_to_the_slab_Å": {"C1–Ru(s)": [1.98, 2.01, 2.09], "N2–Ru(s)": [2.17], "C3–Ru(s)": [2.17]}, "own_bonds_Å": {"C1–N2": 1.4, "N2–C3": 1.49, "C3–H4": 1.1, "C3–H5": 1.1, "N2–C6": 1.47, "C6–H7": 1.1, "C6–H8": 1.1, "C6–H9": 1.1}, "bader_charge_e": -0.58, "bader_charges_e": {"C1": -0.13, "N2": -1.01, "C3": 0.09, "H4": 0.03, "H5": 0.02, "C6": 0.31, "H7": 0.04, "H8": 0.04, "H9": 0.03}, "work_function_eV": {"clean": 5.3, "with_it": 4.51}, "d_band_centre_of_the_bonded_atoms_when_clean_eV": -1.46, "largest_move_of_a_slab_atom_Å": 0.13, "wavenumbers_cm-1": "118 145 187 222 306 352 356 488 530 606 653 804 965 1054 1077 1110 1157 1246 1380 1404 1424 1436 2923 2930 2997 3013 3043", "poses_and_their_eV_above_it_on_the_structures_mesh": [["C to 3 Ru; N to 1 Ru; C to 1 Ru", 0.0], ["C to 3 Ru; N to 1 Ru; C to 1 Ru", 0.03], ["C to 3 Ru; N to 1 Ru; C to 1 Ru", 0.29], ["C to 3 Ru; C to 1 Ru", 0.31]], "structure_Å": "C1 0.00 0.00 1.23; N2 0.33 1.09 2.05; C3 1.79 1.40 2.12; H4 2.32 0.61 2.66; H5 1.89 2.36 2.65; C6 -0.51 1.45 3.20; H7 -1.55 1.20 2.97; H8 -0.42 2.53 3.37; H9 -0.17 0.90 4.09; Ru(s) -1.50 -0.75 0.12; Ru(s) -0.09 1.69 0.00; Ru(s) 1.36 -0.81 0.04; Ru(s) 2.58 1.61 0.11"}, "run_times": ["a search for a fragment's poses with the learned potential PET-MAD (73 atoms): 333 s on 16 vCPUs (AMD EPYC).", "relaxations with a learned potential, and not DFT (73 atoms): 22 s on one shared H100.", "rev-vdW-DF2 relaxation of a slab, 6 runs (64 to 73 atoms): 29 to 200 s each on 16 vCPUs (AMD EPYC).", "rev-vdW-DF2 single point on a slab, with a search for lower electronic states, 3 runs (64 to 73 atoms): 18 to 319 s each on 16 vCPUs (AMD EPYC).", "r²SCAN+rVV10 single point on a slab, with a search for lower electronic states, 2 runs (64 to 73 atoms): 115 to 474 s each on 16 vCPUs (AMD EPYC, Intel Xeon).", "optB88-vdW single point on a slab, with a search for lower electronic states, 2 runs (64 to 73 atoms): 35 to 59 s each on 16 vCPUs (AMD EPYC).", "RPBE single point on a slab, with a search for lower electronic states, 2 runs (64 to 73 atoms): 31 to 40 s each on 16 vCPUs (AMD EPYC).", "rev-vdW-DF2 force constants of an adsorbate by finite differences in the DFT code, 2 runs (73 atoms): 321 to 414 s each on 16 vCPUs (AMD EPYC)."]}